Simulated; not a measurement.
{"formula": "BaMg3Ga2", "space_group": "C2/m", "property": "Bader charges", "method": {"name": "r²SCAN, with Bader's analysis of the density", "program": "our DFT code", "known_error": "In our tests on over 100 crystals, our DFT code's and VASP's mean charges of an element differed by 0.01 e in the median, and by about 0.3 e at most, in perchlorates, where our DFT code's match a calculation with all the electrons."}, "notes": ["Sites are numbered by element in the order of the structure's list, and are given only where an element's atoms differ by 0.05 e or more.", "A Bader charge is not an oxidation state: in a salt it's usually smaller, and in an alloy it also counts how the atoms share the space.", "Our own script averages the atoms' charges, and gives any maximum of the density on a bond between two like atoms of a non-metal or metalloid to those atoms.", "Electrons between the atoms, as in an electride, count as an atom's unless the density has a maximum there."], "values": {"mean_charges_e": {"Ba": 1.18, "Mg": 1.27, "Ga": -2.49}, "charges_of_unlike_sites_e": {"Mg1": 1.27, "Mg2": 1.33, "Mg3": 1.2, "Ga1": -2.89, "Ga2": -2.1}, "mean_basin_volumes_Å3": {"Ba": 30.7, "Mg": 10.2, "Ga": 46.0}}, "structure": {"cell": {"a": 16.972, "b": 4.605, "c": 8.611, "beta": 114.19}, "sites": [["Ba", "4i", 0.1534, 0, 0.0735], ["Mg", "4i", 0.037, 0, 0.3579], ["Mg", "4i", 0.3198, 0, 0.5574], ["Mg", "4i", 0.4079, 0, 0.3211], ["Ga", "4i", 0.1837, 0, 0.6701], ["Ga", "4i", 0.4811, 0, 0.8436]], "relaxed_in": "r²SCAN", "starting_structure": "a calculated one from the Alexandria database"}, "ground_state": {"method": "r²SCAN", "program": "our DFT code", "energy_above_hull_meV_per_atom": 9, "magnetic_order": "none"}, "run_times": {"this_property": ["Our DFT code, r²SCAN single point with Bader charges (12 atoms, 324 k-points): 30 s on 16 vCPUs (AMD EPYC)."]}}